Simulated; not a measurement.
{"title": "Co-reactant's ligand exchange, on α-cristobalite SiO₂(101) with 4.9 single silanols per nm²: first MgCp₂ binds at O–H and loses Cp as CpH; and in this step NH₃ replaces the grafted group's Cp with NH₂, releasing CpH", "sort": "co-reactant's ligand exchange", "process": "Steps of this sort occur in a co-reactant's half-cycle of atomic layer deposition. These molecules and this surface are one of many combinations that were calculated for comparison, and need not be a working process.", "equation": "O–Mg(C₅H₅)* + NH₃ → O–Mg(NH₂)* + CpH", "notation": "A star marks what is bound to the surface. The atoms before a grafted atom count the surface's hydrogens that its ligands have taken, and it may be bonded to more. Cp is cyclopentadienyl.", "surface": "α-cristobalite SiO₂(101) with 4.9 single silanols per nm², carrying the product of O–H* + MgCp₂ → O–Mg(C₅H₅)* + CpH. Its Mg atom is bonded to one O and one OH of the face's own", "molecules": ["MgCp₂, bis(cyclopentadienyl)magnesium", "NH₃, ammonia", "CpH, cyclopentadiene"], "series": [{"series": "on α-cristobalite SiO₂(101) with 4.9 single silanols per nm²: first M(C₅H₅)₂ binds at O–H and loses Cp as CpH; and in this step NH₃ replaces the grafted group's Cp with NH₂, releasing CpH", "what_changes": "the central atom M", "here": "Mg"}, {"series": "on α-cristobalite SiO₂(101) with 4.9 single silanols per nm²: first MgL₂ binds at O–H and loses L as HL; and in this step NH₃ replaces the grafted group's L with NH₂, releasing HL", "what_changes": "the ligand L", "here": "Cp"}, {"series": "on α-cristobalite SiO₂(101) with 4.9 single silanols per nm²: first MgCp₂ binds at O–H and loses Cp as CpH; and in this step HY replaces the grafted group's Cp with Y, releasing CpH", "what_changes": "the molecule HY", "here": "NH₃"}], "method": {"slab": "The slab was cut from the bulk crystal, with two sheets of tetrahedra. Its lowest layers are held at the bulk's places, and their cut bonds are capped with H. Its top was annealed with the learned potential PET-MAD-S 1.6, and r²SCAN+rVV10 then chose among several forms. The cell has r²SCAN+rVV10's own lattice constants. For this record DFT relaxed all but the 40 held atoms of the slab's 122 (MgSi₃₂C₅H₂₀O₆₄), in a periodic cell of 12.86 by 12.86 Å at 99° (1.63 nm²) that is 25 Å high.", "dft": "Plane-wave PAW DFT in our DFT code, with a cutoff of 540 eV (around which the plane waves fade out), the Γ point alone, Gaussian smearing of 0.01 eV and a dipole correction. Each gas is one molecule in a box, at the same cutoff. Structures were converged on r²SCAN+rVV10's own forces, to 0.03 eV/Å unless a doubt says otherwise, by our optimiser, in which a learned potential only chooses the next point. Each energy is then a single point with a search for lower electronic states, magnetic ones included. The values in HSE06-D3(BJ), rev-vdW-DF2, RPBE and ωB97M-V are such single points on r²SCAN+rVV10's structures, and not those methods' own minima or saddles. RPBE has no dispersion term, so can put a state that dispersion binds, as it does a large adsorbed molecule, far too high.", "search": "Paths were searched with the potential PET-MAD (PET-MAD-S 1.6, learned from r²SCAN without spin), with D3(BJ) added. From 6 choices of reacting atoms it relaxed 253 poses with the bonds half made, tried to climb from 20 of them to saddles, and drove the bonds from 20 other starts, and found 12 paths, repeats included. The choices were of these sorts: at the grafted Mg, with the molecule's hydrogen going straight to the C₅H₅; at the grafted Mg, with the molecule's proton passed on by an OH bonded to one Si; at the grafted Mg, with the molecule's proton passed on by an OH bonded to one Mg and one Si. A second learned potential made 128 further searches for saddles and relaxed 200 poses of the adsorbed gas. The path that is given began as the second potential's proposal. 4 of the lowest paths were then tried in DFT. The record gives one that runs downhill from the gas if there is one, and otherwise the lowest, preferring those without side reactions. Each saddle has a negative curvature in DFT, and was followed down on both sides. A lower path, or another reaction altogether, may exist. Any barrier between the gas and the path's start wasn't searched for in DFT. For the product, DFT also began from a like step's form, with this step's elements put in and relaxed on a learned potential.", "zero_point_terms": "They are harmonic, from the vibrations of 17 atoms at and around the reacting bonds, with all the others held. Each is for r²SCAN+rVV10's own states, and needn't suit a method whose value is between others.", "warnings": "The optimiser's points go through the program's interface for dynamics, which can warn of a trajectory's energy whenever the search jumps to an unrelated structure. A real change of electronic state at a given structure shows against its single point, and is then listed as a doubt."}, "known_errors": ["This sort of step missed our check against measurements. Against 4 measured apparent activation energies, of silanes with silica's OH and of water with Al–CH₃, with zero-point terms added, r²SCAN+rVV10 was off by 0.27 eV on average (31% of their mean size), and too low in 2. On the same structures the error was 0.26 eV (30%) in HSE06-D3(BJ), 0.28 eV (33%) in rev-vdW-DF2, 0.48 eV (56%) in RPBE. Of 5 differences over 0.3 eV between those cases, r²SCAN+rVV10 had the right sign in 3, and was off by 0.45 eV (55%) on average. One reference was measured in supercritical CO₂, and one is our slope through two measured rates. No barrier of a metal precursor, or on a nitride, was checked. As a rough test of energies, one molecule's ligand exchanges in r²SCAN+rVV10 released this share of a whole cycle's measured heat, which includes the film's condensation: 72% for Al₂O₃.", "In 97 random steps of this kind, searched with one potential, a second search with twice the tries found a path more than 0.1 eV lower, or one with no barrier, in 16, where barriers averaged 0.9 eV. Three slower ones hadn't ended, and neither search can find a mechanism that wasn't among its routes.", "On our structures, mostly of non-metals, VASP's single points repeated 133 of r²SCAN+rVV10's barriers to 0.008 eV on average (1% of their mean size), and 159 reaction energies to 0.012 eV (1%). A finer k-mesh moved such values by under 0.01 eV on average (under 1%), and by 0.17 eV at most.", "Energies are electronic ones, extrapolated to no smearing, with no zero-point, thermal or entropy terms and no spin–orbit coupling. They hold for this slab and coverage, and the slab's size wasn't varied for this case."], "reacting_bonds": {"site_and_mechanism": "at the grafted Mg, with the molecule's hydrogen going straight to the C₅H₅", "bonds_to_form": ["H124–C113", "Mg112–N123"], "bonds_to_break": ["N123–H124"], "bonds_free_to_break_or_stay": ["Mg112–C113", "Mg112–C114", "Mg112–C115", "Mg112–C116", "Mg112–C117"]}, "outcome": "One saddle was found on the path.", "values": [{"quantity": "barrier", "definition": "The energy of the saddle less that of the adsorbed complex. The path itself starts 0.06 eV above the latter, and no barrier between those two was calculated.", "eV": {"r²SCAN+rVV10": 1.42, "HSE06-D3(BJ)": 1.45, "rev-vdW-DF2": 1.28, "RPBE": 1.21, "ωB97M-V": 1.66}, "agreement": "The slab's 4 methods with dispersion span 0.38 eV, or 27% of r²SCAN+rVV10's value.", "zero_point_term_to_add_eV": {"r²SCAN+rVV10": -0.17}}, {"quantity": "saddle's energy from the gas", "definition": "The energy of the saddle less that of the reactants apart. It's negative where the saddle lies below the gas's level.", "eV": {"r²SCAN+rVV10": 0.29, "HSE06-D3(BJ)": 0.37, "rev-vdW-DF2": 0.24, "RPBE": 0.6, "ωB97M-V": 0.57}, "agreement": "The slab's 4 methods with dispersion agree on the sign, and span 0.33 eV, or 114% of r²SCAN+rVV10's value. RPBE, without dispersion, has the same sign as r²SCAN+rVV10.", "zero_point_term_to_add_eV": {"r²SCAN+rVV10": -0.06}}, {"quantity": "reverse barrier, with further reactions", "definition": "The energy of the saddle less that of the path's end. It isn't that of the equation as written, since other bonds have changed too (in the path's end, H109–N123 formed).", "eV": {"r²SCAN+rVV10": 1.48, "HSE06-D3(BJ)": 1.48, "rev-vdW-DF2": 1.42, "RPBE": 1.33, "ωB97M-V": 1.81}, "agreement": "The slab's 4 methods with dispersion span 0.39 eV, or 26% of r²SCAN+rVV10's value.", "zero_point_term_to_add_eV": {"r²SCAN+rVV10": -0.17}}, {"quantity": "adsorption energy", "definition": "The energy of the adsorbed complex less that of the reactants apart. It's negative where the gas binds, before it reacts. Only places near the reacting sites were searched.", "eV": {"r²SCAN+rVV10": -1.13, "HSE06-D3(BJ)": -1.08, "rev-vdW-DF2": -1.04, "RPBE": -0.61, "ωB97M-V": -1.09}, "agreement": "The slab's 4 methods with dispersion agree on the sign, and span 0.09 eV, or 8% of r²SCAN+rVV10's value. RPBE, without dispersion, has the same sign as r²SCAN+rVV10.", "zero_point_term_to_add_eV": {"r²SCAN+rVV10": 0.11}}, {"quantity": "reaction energy, with further reactions", "definition": "The energy of the products apart less that of the reactants apart. It's negative where the step releases energy. The surface after was relaxed from this path's end, and may not be in its lowest form. It isn't that of the equation as written, since other bonds have changed too (in the surface after the step, H109–N123 formed).", "eV": {"r²SCAN+rVV10": -0.59, "HSE06-D3(BJ)": -0.56, "rev-vdW-DF2": -0.7, "RPBE": -0.78, "ωB97M-V": -0.63}, "agreement": "The slab's 4 methods with dispersion agree on the sign, and span 0.14 eV, or 24% of r²SCAN+rVV10's value. RPBE, without dispersion, has the same sign as r²SCAN+rVV10.", "zero_point_term_to_add_eV": {"r²SCAN+rVV10": 0.07}}, {"quantity": "reaction energy to the lowest product found", "definition": "The same equation's energy, to the lowest product found, which DFT relaxed from a form that this or a like step had reached. This case's series take this value. In it O78 is bonded to Si81, Si54 and Mg112; O100 is bonded to H124 and Si76; O105 is bonded to H109, Si82 and Mg112; Mg112 is bonded to O98, N123, O105, O78 and O104; N123 is bonded to H125, H126 and Mg112; H124 is bonded to O100.", "eV": {"r²SCAN+rVV10": 1.11, "HSE06-D3(BJ)": 1.14, "rev-vdW-DF2": 0.98, "RPBE": 0.85, "ωB97M-V": 1.03}, "agreement": "The slab's 4 methods with dispersion agree on the sign, and span 0.16 eV, or 14% of r²SCAN+rVV10's value. RPBE, without dispersion, has the same sign as r²SCAN+rVV10."}, {"quantity": "reaction energy before anything leaves, with further reactions", "definition": "The energy of the path's end less that of the reactants apart. It isn't that of the equation as written, since other bonds have changed too (in the path's end, H109–N123 formed).", "eV": {"r²SCAN+rVV10": -1.19, "HSE06-D3(BJ)": -1.11, "rev-vdW-DF2": -1.18, "RPBE": -0.73, "ωB97M-V": -1.24}, "agreement": "The slab's 4 methods with dispersion agree on the sign, and span 0.13 eV, or 11% of r²SCAN+rVV10's value. RPBE, without dispersion, has the same sign as r²SCAN+rVV10.", "zero_point_term_to_add_eV": {"r²SCAN+rVV10": 0.11}}, {"quantity": "desorption energy of what leaves, with further reactions", "definition": "The energy of the products apart less that of the path's end. It includes the surface's relaxation afterwards, and no barrier to it was searched for. It isn't that of the equation as written, since other bonds have changed too (in the surface after the step, H109–N123 formed; in the path's end, H109–N123 formed).", "eV": {"r²SCAN+rVV10": 0.61, "HSE06-D3(BJ)": 0.55, "rev-vdW-DF2": 0.48, "RPBE": -0.05, "ωB97M-V": 0.61}, "agreement": "The slab's 4 methods with dispersion agree on the sign, and span 0.13 eV, or 21% of r²SCAN+rVV10's value. RPBE, without dispersion, has the opposite sign to r²SCAN+rVV10.", "zero_point_term_to_add_eV": {"r²SCAN+rVV10": -0.04}}], "rate_constants": {"about": "log₁₀ of rates in s⁻¹ over one saddle at one site, by harmonic transition-state theory. Each takes its method's energies, and r²SCAN+rVV10's quantum vibrations of the atoms that the zero-point terms cover, with those under 50 cm⁻¹ raised to that. The spread is that of the methods with dispersion. It isn't the whole error, since tunnelling, other paths, anharmonic motion and the other atoms' entropy are left out. None is given where a barrier is too low for the theory, or from a molecule that the method binds by under 3kT. They haven't been checked against measurements, and aren't rates of growth or etching.", "tables": [{"of": "From the gas over the saddle. It's for a free site and an ideal gas at 1 Torr, and holds while adsorbed molecules mostly desorb again. None is given where they would mostly fill the site.", "rates": [{"celsius": 200, "log10_per_second": {"r²SCAN+rVV10": null, "HSE06-D3(BJ)": -1.2, "rev-vdW-DF2": 0.2, "RPBE": -3.7, "ωB97M-V": null}}, {"celsius": 300, "log10_per_second": {"r²SCAN+rVV10": 0.1, "HSE06-D3(BJ)": -0.6, "rev-vdW-DF2": 0.5, "RPBE": -2.7, "ωB97M-V": -2.3}, "spread_in_decades": 2.8}, {"celsius": 400, "log10_per_second": {"r²SCAN+rVV10": 0.4, "HSE06-D3(BJ)": -0.2, "rev-vdW-DF2": 0.8, "RPBE": -1.9, "ωB97M-V": -1.7}, "spread_in_decades": 2.5}]}, {"of": "From the adsorbed complex over the saddle. The molecule can desorb instead, so this doesn't rank gases by how readily they react.", "rates": [{"celsius": 100, "log10_per_second": {"r²SCAN+rVV10": -4.3, "HSE06-D3(BJ)": -4.7, "rev-vdW-DF2": -2.5, "RPBE": -1.5, "ωB97M-V": -7.5}, "spread_in_decades": 5.0}, {"celsius": 200, "log10_per_second": {"r²SCAN+rVV10": -0.7, "HSE06-D3(BJ)": -1.0, "rev-vdW-DF2": 0.7, "RPBE": 1.5, "ωB97M-V": -3.3}, "spread_in_decades": 4.0}, {"celsius": 300, "log10_per_second": {"r²SCAN+rVV10": 1.6, "HSE06-D3(BJ)": 1.3, "rev-vdW-DF2": 2.8, "RPBE": 3.4, "ωB97M-V": -0.5}, "spread_in_decades": 3.3}, {"celsius": 400, "log10_per_second": {"r²SCAN+rVV10": 3.2, "HSE06-D3(BJ)": 3.0, "rev-vdW-DF2": 4.3, "RPBE": 4.8, "ωB97M-V": 1.4}, "spread_in_decades": 2.9}]}]}, "states": {"about": "All of these are r²SCAN+rVV10's, unless a key names another method. An atom's number is its place in the cell, and a bonded neighbour is any atom within about 1.3 times the sum of the covalent radii, which at a saddle can be a mere contact. Energies count from the surface before the step, with any arriving gas far away. An imaginary wavenumber is from DFT's curvature along a direction that the optimiser's model gave, so its size is a lower limit. Stiff vibrations are the harmonic ones above 1300 cm⁻¹, of the atoms around the reacting bonds alone. A slab's gap and edges are those of the whole thin slab at its k-points, surface states and underside included, so they aren't the material's own. Where a molecule has no bound empty level, its LUMO is a state of its box. The dipole is the whole cell's, and is positive where its positive end is on top.", "in_order": [{"state": "the surface before the step", "is": "a minimum", "lengths_Å": {"Mg112–C113": 2.35, "Mg112–C114": 2.33, "Mg112–C115": 2.32, "Mg112–C116": 2.32, "Mg112–C117": 2.34}, "bonded_neighbours_Å": {"Mg112": "O98 1.90, O104 2.10, C116 2.32, C115 2.32, C114 2.33, C117 2.34, C113 2.35", "C113": "H118 1.08, C117 1.42, C114 1.42, Mg112 2.35", "C114": "H119 1.08, C115 1.42, C113 1.42, Mg112 2.33", "C115": "H120 1.08, C114 1.42, C116 1.42, Mg112 2.32", "C116": "H121 1.08, C115 1.42, C117 1.42, Mg112 2.32", "C117": "H122 1.08, C113 1.42, C116 1.42, Mg112 2.34"}, "bader_charges_e": {"Mg112": 1.74, "C113": -0.2, "C114": -0.2, "C115": -0.18, "C116": -0.2, "C117": -0.2}, "gap_eV": {"r²SCAN+rVV10": 4.17, "HSE06-D3(BJ)": 4.81}, "band_edges_from_the_vacuum_eV": {"r²SCAN+rVV10": {"highest_filled": -5.9, "lowest_empty": -1.73}, "HSE06-D3(BJ)": {"highest_filled": -6.35, "lowest_empty": -1.55}}, "dipole_e_Å": -0.11}, {"state": "the arriving gas", "is": "a molecule of NH₃", "lengths_Å": {"N123–H124": 1.01}, "stiff_vibrations_per_cm": [1670, 1671, 3475, 3592, 3594], "bonded_neighbours_Å": {"N123": "H126 1.01, H124 1.01, H125 1.01", "H124": "N123 1.01"}, "bader_charges_e": {"N123": -1.05, "H124": 0.35}, "homo_lumo_gap_eV": {"r²SCAN+rVV10": 6.23, "HSE06-D3(BJ)": 6.76}}, {"state": "the adsorbed complex", "is": "a minimum off the path, the lowest that was found with the gas whole, which may lie at another site", "energy_eV": -1.13, "lengths_Å": {"N123–H124": 1.02, "N123–Mg112": 2.14, "H126–Mg112": 2.66}, "bonded_neighbours_Å": {"Mg112": "O98 1.93, O104 2.18, N123 2.14, C116 2.36, C115 2.39, C117 2.43, C114 2.48, C113 2.51", "N123": "H125 1.01, H126 1.02, H124 1.02, Mg112 2.14", "H124": "N123 1.02", "H126": "N123 1.02"}, "bader_charges_e": {"Mg112": 1.75, "N123": -1.21, "H124": 0.45, "H126": 0.39, "sum over the atoms from the gas": 0.01}, "gap_eV": {"r²SCAN+rVV10": 3.99, "HSE06-D3(BJ)": 4.6}, "dipole_e_Å": 0.01}, {"state": "the path's start", "is": "a minimum", "energy_eV": -1.07, "lengths_Å": {"H124–C113": 3.5, "Mg112–N123": 2.17, "N123–H124": 1.01, "Mg112–C113": 2.39, "Mg112–C114": 2.42, "Mg112–C115": 2.41, "Mg112–C116": 2.37, "Mg112–C117": 2.37}}, {"state": "the saddle", "is": "a saddle", "energy_eV": 0.29, "lengths_Å": {"H124–C113": 1.29, "Mg112–N123": 2.02, "N123–H124": 1.54, "Mg112–C113": 2.94, "Mg112–C114": 3.37, "Mg112–C115": 3.14, "Mg112–C116": 2.55, "Mg112–C117": 2.46}, "angles_deg": {"N123–H124–C113": 165, "Mg112–C113–H124": 48, "H124–N123–Mg112": 79, "C113–Mg112–N123": 66, "C114–Mg112–N123": 76, "C115–Mg112–N123": 100, "C116–Mg112–N123": 115, "C117–Mg112–N123": 91}, "imaginary_wavenumber_per_cm": 720, "bonded_neighbours_Å": {"Mg112": "O98 1.85, O104 2.06, N123 2.02, C117 2.46, C116 2.55", "C113": "H118 1.09, H124 1.29, C114 1.45, C117 1.46", "C114": "H119 1.08, C115 1.37, C113 1.45", "C115": "H120 1.08, C114 1.37, C116 1.44", "C116": "H121 1.08, C117 1.38, C115 1.44, Mg112 2.55", "C117": "H122 1.08, C116 1.38, C113 1.46, Mg112 2.46", "N123": "H125 1.01, H126 1.02, Mg112 2.02", "H124": "C113 1.29"}, "bader_charges_e": {"Mg112": 1.75, "C113": -0.16, "C114": -0.05, "C115": -0.09, "C116": -0.15, "C117": -0.18, "N123": -1.33, "H124": 0.29}, "gap_eV": {"r²SCAN+rVV10": 4.07, "HSE06-D3(BJ)": 4.87}, "dipole_e_Å": 0.41}, {"state": "the path's end", "is": "a minimum", "energy_eV": -1.19, "lengths_Å": {"H124–C113": 1.1, "Mg112–N123": 2.16, "N123–H124": 3.42, "Mg112–C113": 3.41, "Mg112–C114": 3.89, "Mg112–C115": 3.55, "Mg112–C116": 2.71, "Mg112–C117": 2.59}, "bonded_neighbours_Å": {"Mg112": "O98 1.90, O105 1.94, O78 2.36, N123 2.16, C117 2.59, C116 2.71", "C113": "H118 1.10, H124 1.10, C117 1.49, C114 1.49", "C114": "H119 1.08, C115 1.35, C113 1.49", "C115": "H120 1.08, C114 1.35, C116 1.46", "C116": "H121 1.08, C117 1.35, C115 1.46, Mg112 2.71", "C117": "H122 1.08, C116 1.35, C113 1.49, Mg112 2.59", "N123": "H126 1.02, H125 1.02, H109 1.02, Mg112 2.16", "H124": "C113 1.10"}, "bader_charges_e": {"Mg112": 1.75, "C113": 0.0, "C114": -0.06, "C115": -0.04, "C116": -0.1, "C117": -0.12, "N123": -1.19, "H124": 0.07}, "gap_eV": {"r²SCAN+rVV10": 4.18, "HSE06-D3(BJ)": 5.06}, "dipole_e_Å": 0.76, "other_bonds_since_the_reactants": "O78–Mg112, O105–Mg112 and H109–N123 formed, and O104–Mg112 and O105–H109 parted"}, {"state": "the surface after the step", "is": "a minimum", "lengths_Å": {"Mg112–N123": 2.11}, "stiff_vibrations_per_cm": [1654, 1678, 3431, 3541, 3576], "bonded_neighbours_Å": {"Mg112": "O98 1.86, O105 1.89, O78 2.29, N123 2.11", "N123": "H125 1.01, H109 1.01, H126 1.02, Mg112 2.11"}, "bader_charges_e": {"Mg112": 1.75, "N123": -1.21}, "gap_eV": {"r²SCAN+rVV10": 5.67, "HSE06-D3(BJ)": 6.49}, "band_edges_from_the_vacuum_eV": {"r²SCAN+rVV10": {"highest_filled": -6.64, "lowest_empty": -0.97}, "HSE06-D3(BJ)": {"highest_filled": -7.5, "lowest_empty": -1.0}}, "dipole_e_Å": 0.67, "other_bonds_since_the_reactants": "O78–Mg112, O105–Mg112 and H109–N123 formed, and O104–Mg112 and O105–H109 parted"}, {"state": "the leaving gas", "is": "a molecule of C₅H₆", "lengths_Å": {"H124–C113": 1.1}, "bonded_neighbours_Å": {"C113": "H124 1.10, H118 1.10, C117 1.50, C114 1.50", "C114": "H119 1.08, C115 1.35, C113 1.50", "C115": "H120 1.08, C114 1.35, C116 1.46", "C116": "H121 1.08, C117 1.35, C115 1.46", "C117": "H122 1.08, C116 1.35, C113 1.50", "H124": "C113 1.10"}, "bader_charges_e": {"C113": 0.02, "C114": -0.05, "C115": -0.04, "C116": -0.04, "C117": -0.05, "H124": 0.03}, "homo_lumo_gap_eV": {"r²SCAN+rVV10": 4.15, "HSE06-D3(BJ)": 5.0}}]}, "structures": {"about": "Positions in Å of the reacting groups and the atoms that hold them, with the vacuum along +z. The slab is periodic in its plane, so two bonded atoms may be printed a cell apart. The minima and saddles are r²SCAN+rVV10's.", "the path's start": "O78 3.65 13.14 12.36; O98 1.45 11.63 13.74; O104 4.62 11.51 14.11; O105 0.95 14.48 14.04; H109 1.07 13.51 13.92; Mg112 2.73 11.41 15.19; C113 1.93 10.74 17.34; C114 3.34 10.73 17.43; C115 3.83 9.75 16.54; C116 2.71 9.15 15.90; C117 1.54 9.76 16.40; H118 1.26 11.37 17.91; H119 3.95 11.34 18.08; H120 4.86 9.47 16.40; H121 2.76 8.35 15.17; H122 0.53 9.53 16.11; N123 3.10 13.48 15.70; H124 3.84 13.52 16.39; H125 2.29 13.95 16.09; H126 3.39 14.06 14.91", "the saddle": "O78 3.67 13.16 12.39; O98 1.45 11.25 13.86; O104 4.69 11.76 14.20; O105 0.96 14.83 14.21; H109 1.64 14.32 14.71; Mg112 2.80 11.75 15.03; C113 3.44 11.48 17.89; C114 4.84 11.16 17.65; C115 4.91 10.15 16.72; C116 3.57 9.73 16.39; C117 2.68 10.48 17.14; H118 3.10 11.85 18.85; H119 5.67 11.69 18.08; H120 5.81 9.71 16.31; H121 3.32 8.94 15.69; H122 1.60 10.38 17.16; N123 2.80 13.50 16.05; H124 3.26 12.52 17.14; H125 2.06 13.91 16.61; H126 3.52 14.21 15.96", "the path's end": "O78 3.54 13.10 12.45; O98 1.48 11.42 13.82; O104 4.78 11.62 14.19; O105 1.09 14.58 14.08; H109 3.94 15.06 14.52; Mg112 2.23 13.05 14.42; C113 0.93 13.95 17.44; C114 2.21 13.90 18.22; C115 2.87 12.76 17.90; C116 2.09 12.01 16.92; C117 0.95 12.69 16.64; H118 0.05 14.01 18.09; H119 2.52 14.66 18.92; H120 3.82 12.45 18.30; H121 2.37 11.06 16.50; H122 0.17 12.37 15.98; N123 3.83 14.30 15.18; H124 0.87 14.83 16.79; H125 3.57 14.71 16.07; H126 4.74 13.87 15.31"}, "notes_on_the_results": {"doubts": ["By the path's end, H109–N123 formed, and O105–H109 parted too. The equation doesn't show that, and the energies include it."]}, "run_times": ["search for the lowest product with the learned potential PET-MAD and D3(BJ), 2 runs (126 to 133 atoms): 683 to 821 s each on 16 vCPUs (AMD EPYC).", "first guesses at the step's saddles with the learned potential PET-MAD and D3(BJ), 2 runs (126 to 133 atoms): 565 to 626 s each on 16 vCPUs (AMD EPYC).", "relaxations with a learned potential, and not DFT, 3 runs (115 to 126 atoms): 41 to 60 s each on one shared H100.", "checks of the proposed structures with the learned potential PET-MAD and D3(BJ), 2 runs (126 to 133 atoms): 59 to 496 s each on 8 vCPUs (AMD EPYC).", "r²SCAN+rVV10 relaxation in our DFT code, with the learned potential PET-MAD choosing the steps, 16 runs (112 to 126 atoms): 32 to 561 s each on 16 vCPUs (AMD EPYC, AMD EPYC 9755, Intel Xeon).", "r²SCAN+rVV10 single point in our DFT code, with a search for lower electronic states, 19 runs (112 to 126 atoms): 43 to 135 s each on 16 vCPUs (AMD EPYC, AMD EPYC 9755, Intel Xeon).", "r²SCAN+rVV10 relaxation of a molecule in our DFT code, with the learned potential PET-MAD choosing the steps, 4 runs (4 to 21 atoms): 14 to 32 s each on 8 vCPUs (AMD EPYC, Intel Xeon).", "r²SCAN+rVV10 single point of a molecule in our DFT code, with a search for lower electronic states, 4 runs (4 to 21 atoms): 18 to 73 s each on 8 vCPUs (AMD EPYC, Intel Xeon).", "search for the step's paths with the learned potential PET-MAD and D3(BJ) (126 atoms): 4,227 s on 16 vCPUs (Intel Xeon).", "searches for saddles and their ends with a learned potential, and not DFT, 3 runs (126 atoms): 14 to 684 s each on one shared H100.", "turning groups about their bonds, with no energies: 2 s on 4 vCPUs (Intel Xeon).", "r²SCAN+rVV10 search for saddles and their ends in our DFT code, with the learned potential PET-MAD choosing the steps (126 atoms): 1,062 s on 16 vCPUs (AMD EPYC).", "rev-vdW-DF2 single point in our DFT code, with a search for lower electronic states, 2 runs (115 to 122 atoms): 45 to 80 s each on 16 vCPUs (AMD EPYC, AMD EPYC 9755).", "RPBE single point in our DFT code, with a search for lower electronic states, 2 runs (115 to 122 atoms): 39 to 51 s each on 16 vCPUs (AMD EPYC, AMD EPYC 9755).", "HSE06-D3(BJ) single point in our DFT code, with a search for lower electronic states (115 atoms): 13 s on one H100.", "ωB97M-V single point in our DFT code, with a search for lower electronic states (115 atoms): 24 s on one H100.", "rev-vdW-DF2 single point of a molecule in our DFT code, with a search for lower electronic states, 2 runs (4 to 11 atoms): 10 to 40 s each on 8 vCPUs (AMD EPYC, Intel Xeon).", "RPBE single point of a molecule in our DFT code, with a search for lower electronic states, 2 runs (4 to 11 atoms): 6 to 10 s each on 8 vCPUs (AMD EPYC, Intel Xeon).", "HSE06-D3(BJ) single point of a molecule in our DFT code, with a search for lower electronic states, 2 runs (4 to 11 atoms): 11 to 50 s each on 8 vCPUs (AMD EPYC, Intel Xeon).", "ωB97M-V single point of a molecule in our DFT code, with a search for lower electronic states, 2 runs (4 to 11 atoms): 31 to 158 s each on 8 vCPUs (AMD EPYC, Intel Xeon).", "HSE06-D3(BJ) single point in our DFT code, with a search for lower electronic states (122 atoms): 13 s on one H200.", "ωB97M-V single point in our DFT code, with a search for lower electronic states (122 atoms): 24 s on one H200.", "rev-vdW-DF2 single points on 4 structures in our DFT code, with a search for lower electronic states (126 atoms): 164 s on 16 vCPUs (AMD EPYC).", "RPBE single points on 4 structures in our DFT code, with a search for lower electronic states (126 atoms): 169 s on 16 vCPUs (Intel Xeon).", "HSE06-D3(BJ) single points on 4 structures in our DFT code, with a search for lower electronic states (126 atoms): 1,562 s on 16 vCPUs (Intel Xeon).", "ωB97M-V single points on 4 structures in our DFT code, with a search for lower electronic states (126 atoms): 2,597 s on 16 vCPUs (AMD EPYC).", "r²SCAN+rVV10 force constants by finite differences in our DFT code, 5 runs (115 to 126 atoms): 530 to 844 s each on 16 vCPUs (AMD EPYC, Intel Xeon).", "r²SCAN+rVV10 force constants by finite differences in our DFT code, 2 runs (4 to 11 atoms): 44 to 522 s each on 8 vCPUs (AMD EPYC, Intel Xeon)."]}